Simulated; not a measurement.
{"formula": "C11H12F3NO2", "space_group": "P2_1", "property": "refractive index and optical absorption", "method": {"name": "r²SCAN+rVV10 by independent particles, moved to HSE06's gap, without excitons, local fields, phonons or spin–orbit coupling", "program": "dft", "known_error": "In our tests on three crystals of molecules or rare-gas atoms the refractive index was 6 to 9% too high, partly because their relaxed cells are denser than the measured ones."}, "notes": ["Local fields, which are strong in a molecule or a molecular ion, would lower the index most along its bonds, and can halve the birefringence, though they hardly changed a carbonate's.", "The onsets rest on HSE06's gap, which is too narrow in such crystals, and leave out excitons, which lower a real edge and so take back much of that error, or reverse it. In our two tests, that gap lay 0.3 and 0.4 eV above the measured edge of absorption.", "The remaining notes are on the crystal's structure and ground state.", "In a crystal of molecules, the gap in r²SCAN+rVV10 was typically 35 to 45% narrower than by G₀W₀ in our tests."], "structure": {"cell": {"a": 7.817, "b": 5.023, "c": 13.684, "beta": 98.95}, "sites": [["C", "2a", 0.0184, 0, 0.3243], ["C", "2a", 0.0308, 0.7065, 0.6177], ["C", "2a", 0.0767, 0.4584, 0.7696], ["C", "2a", 0.178, 0.8394, 0.3587], ["C", "2a", 0.169, 0.8718, 0.6537], ["C", "2a", 0.2141, 0.6245, 0.8061], ["C", "2a", 0.265, 0.1354, 0.0493], ["C", "2a", 0.2594, 0.8336, 0.7486], ["C", "2a", 0.2948, 0.1803, 0.1621], ["C", "2a", 0.3378, 0.9639, 0.3238], ["C", "2a", 0.5044, 0.8174, 0.3652], ["H", "2a", 0.0426, 0.2418, 0.4554], ["H", "2a", 0.0425, 0.294, 0.8143], ["H", "2a", 0.1635, 0.6359, 0.3303], ["H", "2a", 0.2039, 0.8291, 0.4394], ["H", "2a", 0.2036, 1.0339, 0.6082], ["H", "2a", 0.2854, 0.5911, 0.8794], ["H", "2a", 0.3059, 0.7784, 0.1829], ["H", "2a", 0.3488, 0.1725, 0.3464], ["H", "2a", 0.365, 0.9652, 0.7778], ["H", "2a", 0.3871, 0.4043, 0.6656], ["H", "2a", 0.4922, 0.608, 0.3435], ["H", "2a", 0.4778, 0.5093, 0.5092], ["O", "2a", 0.2971, 0.4101, 0.1927], ["O", "2a", 0.5367, 0.8243, 0.4704], ["N", "2a", 0.3185, 0.9604, 0.2163], ["F", "2a", 0.1214, 0.2609, 0.0076], ["F", "2a", 0.2497, 0.8773, 0.0245], ["F", "2a", 0.3987, 0.2358, 0.0102]], "relaxed_in": "r²SCAN+rVV10", "starting_structure": "a measured one from the Crystallography Open Database"}, "values": {"refractive_index_at_long_wavelengths": 1.65, "electronic_permittivity": 2.71, "refractive_index_at_589_nm": 1.67, "refractive_index_at_589_nm_by_polarisation": {"at 27° from a": 1.59, "along b": 1.71, "at 36° from c": 1.72}, "birefringence_at_long_wavelengths": 0.111, "birefringence_at_589_nm": 0.121, "abbe_number": 32, "onset_of_direct_absorption_at_1_per_μm_eV": 5.4, "onset_above_band_gap_eV": 0.22, "onset_of_direct_absorption_at_10_per_μm_eV": 5.43, "direct_absorption_at_589_nm_per_μm": 0, "efficiency_of_an_ideal_solar_cell_0.5_μm_thick_by_direct_absorption_percent": 0.0}, "ground_state": {"method": "r²SCAN+rVV10", "program": "dft", "energy_above_hull_meV_per_atom": 241, "magnetic_order": "none"}, "notes_on_the_results": {"notes": ["Every transition is moved up by 0.83 eV, which makes the least direct gap 5.40 eV, as in HSE06. The band gap in HSE06 is 5.19 eV, and without phonons nothing is absorbed between the two.", "The transition across r²SCAN+rVV10's least direct gap, at Γ, is weak: its Kane energy 2|p|²/m is 0.45 eV, as a mean over polarisations. That is summed over the 2 transitions within about 0.03 eV of the lowest. The first transition at that point whose mean Kane energy is 1 eV or more lies 0.32 eV higher. But absorption is strong just above that gap, so the transition across the least direct gap doesn't describe the edge.", "The polarisations' onsets lie close together: their spread, from where one reaches 1 per μm to where all do, is 0.04 eV.", "Up to 12 eV, the mean ε₂, smoothed by 0.1 eV, has a peak of 5.5 at 6.1 eV.", "The remaining notes are on the crystal's structure and ground state.", "Its volume ends 10% smaller than in the measured structure from which it began. The calculation leaves out thermal and zero-point expansion."]}, "run_times": {"this_property": ["HSE06 single point with band energies (58 atoms, 12 k-points, bands at 9 k-points): 69 s on 16 vCPUs (Intel Xeon).", "r²SCAN+rVV10 single point with independent-particle optics (58 atoms, 36 k-points, 18-point k-mesh for the optics, 228 bands, k·p interpolation between the k-points): 66 s on 16 vCPUs (Intel Xeon).", "r²SCAN+rVV10 single point with independent-particle optics (58 atoms, 36 k-points, 1 k-point for the optics, 92 empty bands): 62 s on 16 vCPUs (Intel Xeon).", "Together these used 53 vCPU-minutes."]}}